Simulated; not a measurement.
{"formula": "BaMn2Ti2O7", "space_group": "Imm2", "property": "band gap and magnetic moments under pressure", "method": {"name": "r²SCAN+U (U = 1.7 eV on Mn and 1.4 eV on Ti), from cells of slightly less and more volume with the shape and atoms relaxed, at 0 K", "program": "dft", "known_error": "In our tests of r²SCAN on nine mostly stiff crystals without moments, the gap's dE/d ln V was on average 1.0 eV from the measured one and its dE/dP 7 meV per GPa, though a soft crystal's error per GPa can be many times that, and those tests say nothing of a magnet's slopes."}, "notes": ["The remaining notes are on the crystal's structure and ground state.", "In our tests on oxides of divalent Mn or Ni, the gap in r²SCAN with a U was mostly too narrow, by up to 1.8 eV.", "r²SCAN+U can choose the wrong magnetic order, or give one to a crystal that really has none."], "caution": "Some of these results are doubtful; see the notes after them.", "structure": {"cell": {"a": 3.892, "b": 15.93, "c": 5.184}, "sites": [["Ba", "2a", 0, 0, 0], ["Mn", "4d", 0, 0.2626, 0.4666], ["Ti", "4d", 0, 0.3882, 0.9871], ["O", "2b", 0, 0.5, 0.8574], ["O", "4d", 0, 0.1176, 0.4253], ["O", "4d", 0, 0.2725, 0.8643], ["O", "4d", 0, 0.3883, 0.3318]], "relaxed_in": "r²SCAN+U (U = 1.7 eV on Mn and 1.4 eV on Ti)", "starting_structure": "a calculated one from the Alexandria database"}, "values": {"gap_slope_with_pressure_meV_per_GPa": null, "gap_slope_with_log_volume_eV": null, "least_direct_gap_slope_with_log_volume_eV": 2.39, "log_moment_slope_with_log_volume": 0.1, "hydrostatic_bulk_modulus_GPa": 94.6}, "ground_state": {"method": "r²SCAN+U", "program": "dft", "energy_above_hull_meV_per_atom": 47, "band_gap_eV": 2.1, "magnetic_order": "antiferromagnetic"}, "notes_on_the_results": {"notes": ["With 2% less and more volume (steps of 0.02 in ln V), and the shape and atoms relaxed, in the same magnetic order, the pressure changes by +1.87 and −1.91 GPa, which is a bulk modulus of 94.6 GPa. Each 1% of volume changes a by 0.15%, b by −0.05% and c by 0.91%.", "The r²SCAN+U gap changes by −56 meV when squeezed and by +40 meV when stretched. Those make no single slope, as the top of the valence bands moves to another k-point when stretched. The squeezed side alone gives a dE/d ln V of 2.80 eV and the stretched side 2.01, and neither counts as a result.", "The least direct gap changes by −49 meV when squeezed and by +46 meV when stretched, so its dE/d ln V is 2.39 eV and its dE/dP is −25.2 meV per GPa.", "The integral of the spin density's size, which is 0.81 μB per atom, changes by −0.19% when squeezed and by +0.19% when stretched, so d ln m/d ln V is 0.10."]}, "run_times": {"this_property": ["r²SCAN+U relaxation in a fixed cell, 8 runs (12 atoms, 240 k-points, spin-polarised): from 26 s (2 steps) to 50 s (4 steps) on 16 vCPUs, summing to 4.8 min.", "r²SCAN+U single point with band energies, 3 runs (12 atoms, 240 k-points, spin-polarised): from 16 s to 39 s (both of those: bands at 65 k-points) on 16 vCPUs, summing to 74 s.", "Together these used 97 vCPU-minutes."]}}